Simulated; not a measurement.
{"formula": "Mg2VCl6", "space_group": "C2/m", "property": "electric field gradients and quadrupole couplings", "method": {"name": "r²SCAN+U+rVV10 (U = 1 eV on V)", "program": "dft", "known_error": "In our tests on 74 crystals, none a known magnet or with a U, 83 quadrupole couplings lay typically 10% from the measured ones, but small ones can be far off, and in four salts with nearly degenerate d orbitals Fe's Mössbauer splittings were mostly 1.6 to 3 times too large."}, "notes": ["The gradients are for atoms at rest. Vzz is the tensor's principal value of largest size. A coupling is the size of eQVzz/h, for the isotope's tabulated quadrupole moment Q (Stone, IAEA, INDC(NDS)-0833, 2021). A site's number counts its element's sites in the structure's order.", "The gradients are those of the magnetic state, whose order, uneven filling of the orbitals or slight distortion can give a site a gradient or an asymmetry that the structure's symmetry forbids. Where it makes a site's atoms differ, the largest is given. An NQR line leaves out the hyperfine field of that order, which would split it.", "The remaining notes are on the crystal's structure and ground state.", "In our tests on five chlorides and bromides, the gap in r²SCAN with a U was up to 1.5 eV too narrow.", "r²SCAN+U+rVV10 can choose the wrong magnetic order, or give one to a crystal that really has none."], "values": {"sites": {"Mg": {"Vzz_1e21_V_per_m2": 0.23, "asymmetry": 0.07, "isotope": "25Mg", "quadrupole_coupling_size_MHz": 1.11, "highest_NQR_line_MHz": 0.332}, "V": {"Vzz_1e21_V_per_m2": -0.23, "asymmetry": 0.09, "isotope": "51V", "quadrupole_coupling_size_MHz": 0.293, "highest_NQR_line_MHz": 0.063}, "Cl1": {"Vzz_1e21_V_per_m2": -2.4, "asymmetry": 0.78, "Vzz_axis": "at 51° to its shortest bond (to Mg)", "isotope": "35Cl", "quadrupole_coupling_size_MHz": 4.75, "highest_NQR_line_MHz": 2.6}, "Cl2": {"Vzz_1e21_V_per_m2": -2.13, "asymmetry": 0.11, "Vzz_axis": "at 57° to its shortest bond (to Mg)", "isotope": "35Cl", "quadrupole_coupling_size_MHz": 4.21, "highest_NQR_line_MHz": 2.11}, "Cl3": {"Vzz_1e21_V_per_m2": -2.58, "asymmetry": 0.43, "Vzz_axis": "at 37° to its shortest bond (to Mg)", "isotope": "35Cl", "quadrupole_coupling_size_MHz": 5.1, "highest_NQR_line_MHz": 2.63}}}, "structure": {"cell": {"a": 15.657, "b": 3.606, "c": 7.173, "beta": 102.47}, "sites": [["Mg", "4i", 0.3335, 0, 0.6668], ["V", "2a", 0, 0, 0], ["Cl", "4i", 0.1631, 0, 0.0911], ["Cl", "4i", 0.17, 0, 0.5753], ["Cl", "4i", 0.4967, 0, 0.7573]], "relaxed_in": "r²SCAN+U+rVV10 (U = 1 eV on V)", "starting_structure": "a calculated one from the Alexandria database"}, "ground_state": {"method": "r²SCAN+U+rVV10", "program": "dft", "energy_above_hull_meV_per_atom": 0, "magnetic_order": "antiferromagnetic"}, "notes_on_the_results": {"notes": ["By Löwdin's projections, Cl1's p orbital along the axis of Vzz holds 1.92 electrons, and the two across it 1.87 each on average; Cl2's p orbital along the axis of Vzz holds 1.93 electrons, and the two across it 1.90 each on average; Cl3's p orbital along the axis of Vzz holds 1.90 electrons, and the two across it 1.84 each on average. These counts move charge from anions to cations, so they compare only between sites with like neighbours, and to about 0.03 electron. In our tests an imbalance of under 0.2 electron followed the gradient poorly."]}, "run_times": {"this_property": ["r²SCAN+U+rVV10 single point with electric field gradients (18 atoms, 100 k-points, spin-polarised): 47 s on 16 vCPUs (Intel Xeon).", "r²SCAN+U+rVV10 single point (18 atoms, 100 k-points, spin-polarised): 48 s on 16 vCPUs (Intel Xeon).", "Together these used 25 vCPU-minutes."]}}